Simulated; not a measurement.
{"formula": "TiP2S6", "space_group": "R3", "property": "Pockels effect", "method": {"name": "r²SCAN perturbation theory for χ⁽²⁾, the Raman tensors and the Born charges, and r²SCAN+rVV10 finite displacements for the vibrations at Γ, in a clamped cell at 0 K and at low optical frequency", "program": "The DFT code, with our own scripts for combining those by Veithen, Gonze and Ghosez's formula", "known_error": "In our tests on three crystals whose gaps in r²SCAN are under 1.5 eV, CdSe's r was 0.9 times the measured one, GaAs's 1.4 times, and CuCl's had the wrong sign."}, "notes": ["r is in Voigt's notation, with x along a and z along c. Symmetry gives the entries that aren't listed, and all change sign in the inverted crystal.", "Each largest value is over all polarisations of the light and directions of the field. The field's sense, which isn't given, is the one that makes r positive, and its parts' signs follow that.", "A field E changes the refractive index n by −n³rE/2.", "The remaining notes are on the crystal's structure and ground state.", "The gap in r²SCAN+rVV10 is typically 20 to 30% too narrow, by our tests."], "structure": {"cell": {"a": 6.004, "c": 19.084}, "sites": [["Ti", "3a", 0, 0, 0], ["P", "3a", 0, 0, 0.2764], ["P", "3a", 0, 0, 0.3897], ["S", "9b", 0.0105, 0.3701, 0.7501], ["S", "9b", 0.0117, 0.6396, 0.5829]], "relaxed_in": "r²SCAN+rVV10", "starting_structure": "a calculated one from the Alexandria database"}, "values": {"largest_r_pm_per_V": 5.59, "largest_n3r_pm_per_V": 140, "largest_n3r_over_the_permittivity_along_the_field_pm_per_V": 9.63, "of_the_largest_r": {"light_polarised": "at θ = 83° from z and φ = 60° from x", "field": "at θ = 89° from z and φ = −28° from x", "electrons_part_pm_per_V": 1.97, "ions_part_pm_per_V": 3.61, "clamped_permittivity_along_the_field": 15.1, "vibrations_that_give_most": [{"frequency_cm-1": 294, "part_pm_per_V": 2.06, "kinetic_energy": "59% on S and 38% on Ti"}, {"frequency_cm-1": 198, "part_pm_per_V": 0.73, "kinetic_energy": "77% on S, 12% on P and 11% on Ti"}, {"frequency_cm-1": 172, "part_pm_per_V": 0.39, "kinetic_energy": "89% on S"}]}, "of_the_largest_n3r_over_the_permittivity": {"light_polarised": "at θ = 86° from z and φ = −60° from x", "field": "at θ = 50° from z and φ = −150° from x", "refractive_index": 2.928, "r_pm_per_V": 4.33, "electrons_part_pm_per_V": 1.57, "ions_part_pm_per_V": 2.76, "clamped_permittivity_along_the_field": 11.3, "vibrations_that_give_most": [{"frequency_cm-1": 294, "part_pm_per_V": 1.58, "kinetic_energy": "59% on S and 38% on Ti"}, {"frequency_cm-1": 198, "part_pm_per_V": 0.52, "kinetic_energy": "77% on S, 12% on P and 11% on Ti"}]}, "r_pm_per_V": {"r22": -5.5, "r41": 0.69, "r13": 0.13, "r33": -0.09, "r11": -0.07, "r51": 0.03}, "electrons_parts_pm_per_V": {"r22": -2.0, "r41": 0.0, "r13": 0.07, "r33": -0.18, "r11": -0.02, "r51": 0.12}, "ions_parts_pm_per_V": {"r22": -3.5, "r41": 0.69, "r13": 0.05, "r33": 0.09, "r11": -0.05, "r51": -0.09}, "refractive_indices_for_light_polarised": {"across c": 2.932, "along c": 2.29}}, "ground_state": {"method": "r²SCAN+rVV10", "program": "dft", "energy_above_hull_meV_per_atom": 0, "magnetic_order": "none"}, "notes_on_the_results": {"notes": ["The electrons' response keeps r²SCAN's own gap, which is about 1.5 eV on its k-mesh, though a mesh can miss the band edges. The cell is clamped, as above its acoustic resonances, so the part that a piezoelectric strain adds is left out.", "The product n³r is largest for about the same light and field as r."]}, "run_times": {"this_property": ["r²SCAN DFPT Raman tensors and χ⁽²⁾ with their ground state (9 atoms, 4×4×4 k-mesh, further k-points of its own for the field's response): 1.8 min on 16 vCPUs (Intel Xeon).", "r²SCAN+rVV10 finite-difference Γ-point phonons with their ground state (9 atoms, 81 k-points): 98 s on 16 vCPUs (Intel Xeon).", "r²SCAN DFPT permittivity and Born charges with their ground state (9 atoms, 81 k-points, further k-points of its own for the field's response): 23 s on 16 vCPUs (Intel Xeon).", "Together these used 60 vCPU-minutes."]}}